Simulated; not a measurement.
{"formula": "BaAsN", "space_group": "C2/m", "property": "electric field gradients and quadrupole couplings", "method": {"name": "r²SCAN+rVV10", "program": "dft", "known_error": "In our tests on 74 crystals, 83 quadrupole couplings of various elements lay typically 10% from the measured ones, and within 25% four times in five, though small ones can be far off."}, "notes": ["The gradients are for atoms at rest. Vzz is the tensor's principal value of largest size. A coupling is the size of eQVzz/h, for the isotope's tabulated quadrupole moment Q (Stone, IAEA, INDC(NDS)-0833, 2021)."], "caution": "Some of these results are doubtful; see the notes after them.", "structure": {"cell": {"a": 9.622, "b": 7.631, "c": 4.899, "beta": 118.39}, "sites": [["Ba", "4i", 0.2354, 0, 0.7226], ["As", "4g", 0, 0.1599, 0], ["N", "4i", 0.4541, 0, 0.3751]], "relaxed_in": "r²SCAN+rVV10", "starting_structure": "a calculated one from the Alexandria database"}, "values": {"sites": {"Ba": {"Vzz_1e21_V_per_m2": 6.41, "asymmetry": 0.43, "isotope": "137Ba", "quadrupole_coupling_size_MHz": 36.6, "highest_NQR_line_MHz": 18.8}, "As": {"Vzz_1e21_V_per_m2": 24.4, "asymmetry": 0.22, "Vzz_axis": "along b (towards a neighbouring As)", "isotope": "75As", "quadrupole_coupling_size_MHz": 184, "highest_NQR_line_MHz": 92.6}, "N": {"Vzz_1e21_V_per_m2": -8.81, "asymmetry": 0.17, "isotope": "14N", "quadrupole_coupling_size_MHz": 4.36, "highest_NQR_line_MHz": 3.45}}}, "ground_state": {"method": "r²SCAN+rVV10", "program": "dft", "energy_above_hull_meV_per_atom": 50, "magnetic_order": "none"}, "notes_on_the_results": {"notes": ["By Löwdin's projections, As's p orbital along the axis of Vzz holds 0.97 electrons, and the two across it 1.40 each on average. These counts move charge from anions to cations, so they compare only between sites with like neighbours, and to about 0.03 electron. In our tests such counts followed large changes of a gradient, but not always those of about 10%.", "At Ba and N, a coarser mesh of k-points may change the gradient by up to a quarter, or by 0.04 × 10²¹ V/m² where it is small."]}, "run_times": {"this_property": ["r²SCAN+rVV10 single point with electric field gradients, 2 runs (6 atoms): 18 s (1,215 k-points) and 31 s (2,592 k-points) on 16 vCPUs (Intel Xeon).", "r²SCAN+rVV10 single point (6 atoms, 600 k-points): 16 s on 16 vCPUs (Intel Xeon).", "Together these used 17 vCPU-minutes."]}}